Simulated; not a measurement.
{"formula": "Sr9Sn3N2", "space_group": "P-3m1", "property": "Mössbauer parameters", "of": {"nucleus": "119Sn"}, "method": {"name": "r²SCAN", "program": "dft", "known_error": "In our tests its isomer shifts missed 27 measured ones by 0.12 mm/s on average, and its splittings were typically a quarter off, and too large for tin(II)."}, "notes": ["The parameters are for atoms at rest. Velocities are for the γ ray of 23.87 keV. The splitting has the sign of eQVzz, for the excited level's tabulated quadrupole moment Q of −132 mb (Stone, IAEA, INDC(NDS)-0833, 2021). A site's number counts its element's sites in the structure's order.", "The hyperfine field rests on the calculated magnetic order, leaves out its orbital and dipolar parts, and isn't given as a value. At Sb in Pd₂MnSb it was 15% too large (Phys. Rev. C 13, OSTI 7362589).", "The isomer shift is against CaSnO₃ or SnO₂, from the density at the nucleus by a straight line that is fitted to the measured shifts of 27 sites. How well it ranks similar crystals hasn't been tested.", "Spin–orbit coupling is left out, which can move the gradients at and beside Sn. In our tests it moved some heavy elements' by next to nothing, and Bi's in Bi₂Se₃ by over half.", "The gradients are those of the magnetic state, whose order, uneven filling of the orbitals or slight distortion can give a site a gradient or an asymmetry that the structure's symmetry forbids."], "caution": "Some of these results are doubtful; see the notes after them.", "values": {"sites": {"Sn1": {"isomer_shift_mm_per_s": 1.82, "quadrupole_splitting_mm_per_s": -0.11, "Vzz_1e21_V_per_m2": 1.34, "asymmetry": 0, "Vzz_axis": "along c", "contact_hyperfine_field_T": null}, "Sn2": {"isomer_shift_mm_per_s": 1.84, "quadrupole_splitting_mm_per_s": 0.03, "contact_hyperfine_field_T": null}}, "mean_isomer_shift_mm_per_s": 1.83}, "structure": {"cell": {"a": 7.44, "c": 9.137}, "sites": [["Sr", "3e", 0.5, 0, 0], ["Sr", "6i", 0.1746, 0.8254, 0.322], ["Sn", "1a", 0, 0, 0], ["Sn", "2d", "1/3", "2/3", 0.6626], ["N", "2d", "1/3", "2/3", 0.1708]], "relaxed_in": "r²SCAN", "starting_structure": "a calculated one from the Alexandria database"}, "ground_state": {"method": "r²SCAN", "program": "dft", "energy_above_hull_meV_per_atom": 0, "magnetic_order": "ferromagnetic"}, "notes_on_the_results": {"notes": ["At Sn1 the calculation gives a contact hyperfine field of +1.1 T, counted as positive along the crystal's net spin moment.", "At Sn2, a coarser mesh of k-points changes the quadrupole splitting by 0.01 mm/s.", "So its gradient, in 10²¹ V/m², isn't given as a value: Vzz = −0.41 along c and η = 0.", "At Sn2 the calculation gives a contact hyperfine field of +2.0 T, counted as positive along the crystal's net spin moment.", "By Löwdin's projections, Sn1's valence shell holds 1.33 s and 3.22 p electrons, of which the p orbital along the axis of Vzz holds 1.08 electrons, and the two across it 1.07 each on average; Sn2's valence shell holds 1.34 s and 3.21 p electrons, of which the p orbital along the axis of Vzz holds 1.06 electrons, and the two across it 1.07 each on average. These counts move charge from anions to cations, so they compare only between sites with like neighbours, and to about 0.03 electron. In our tests an imbalance of under 0.2 electron followed the gradient poorly. In a few test crystals an s electron was worth about +3.6 mm/s of shift, and a p electron −0.4.", "The remaining notes are on the crystal's structure and ground state.", "DFT often gives a metal weak moments that the real one lacks, so this one's may not be real."]}, "run_times": {"this_property": ["r²SCAN single point with electric field gradients, 2 runs (14 atoms, spin-polarised): 42 s (288 k-points) and 55 s (525 k-points) on 16 vCPUs (AMD EPYC).", "r²SCAN single point (14 atoms, 288 k-points, spin-polarised): 45 s on 16 vCPUs (AMD EPYC).", "Together these used 38 vCPU-minutes."]}}